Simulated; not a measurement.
{"formula": "K2CdNpSe4", "space_group": "P2/m", "property": "refractive index and optical absorption", "method": {"name": "r²SCAN+rVV10 by independent particles, moved to HSE06's gap, without excitons, local fields, phonons or spin–orbit coupling", "program": "dft", "known_error": "We have no test on magnets, and in our tests on 54 other crystals with direct gaps over 1.2 eV, it missed the refractive index measured below the gap by 3% on average."}, "notes": ["In a magnet one shift for all transitions is crude, and those within an ion's own shell, which colour many such crystals, are missing. With Np, spin–orbit coupling could lower the edge by anything from almost nothing to about 1.2 eV, and no value from this spectrum is corrected for that. If p, d or f levels of Np form a band edge, spin–orbit coupling mixes them, which can brighten a weak or forbidden transition, though not one that parity forbids, and can shrink the spread between polarisations. r²SCAN+rVV10 misplaces the f levels of Np, so the transitions from or to them are unreliable.", "Spin–orbit coupling, which is left out, splits a partly filled f shell, and may change the gap and this spectrum markedly.", "The onsets share the error of HSE06's gap. We have no test on such magnets, and in our tests on four magnetic dioxides of actinides HSE06 missed the measured gap by 0.3 eV on average.", "The remaining notes are on the crystal's structure and ground state.", "A partly filled 5f shell has several states in r²SCAN, and a calculation can end in one that is up to 0.1 eV per atom above the lowest, with another gap and another ranking of the magnetic orders.", "The ground state's moments on neptunium are the spins alone, without the orbital moments that spin–orbit coupling brings. The real moments on neptunium, and their order, may be quite different, or they may vanish.", "r²SCAN puts the filled 5f levels of neptunium too high and the empty ones too low, so the real gap may be much wider than r²SCAN's.", "r²SCAN+rVV10 can choose the wrong magnetic order, or give one to a crystal that really has none."], "caution": "Some of these results are doubtful; see the notes after them.", "structure": {"cell": {"a": 7.138, "b": 4.193, "c": 7.969, "beta": 108.51}, "sites": [["K", "1a", 0, 0, 0], ["K", "1e", 0.5, 0.5, 0], ["Cd", "1f", 0, 0.5, 0.5], ["Np", "1g", 0.5, 0, 0.5], ["Se", "2m", 0.237, 0, 0.7001], ["Se", "2n", 0.2722, 0.5, 0.2879]], "relaxed_in": "r²SCAN+rVV10", "starting_structure": "a calculated one from the Alexandria database"}, "values": {"refractive_index_at_long_wavelengths": 2.38, "electronic_permittivity": 5.67, "refractive_index_at_589_nm": 2.67, "refractive_index_at_589_nm_by_polarisation": {"at 30° from c": 2.44, "along b": 2.74, "at 12° from a": 2.81}, "birefringence_at_long_wavelengths": 0.196, "birefringence_at_589_nm": 0.37, "abbe_number": null, "onset_of_direct_absorption_at_1_per_μm_eV": 2.09, "onset_above_band_gap_eV": 0.37, "onset_of_direct_absorption_at_10_per_μm_eV": 3.06, "direct_absorption_at_589_nm_per_μm": 1.1, "efficiency_of_an_ideal_solar_cell_0.5_μm_thick_by_direct_absorption_percent": 16.2}, "ground_state": {"method": "r²SCAN+rVV10", "program": "dft", "energy_above_hull_meV_per_atom": 23, "magnetic_order": "antiferromagnetic", "kind_of_order_is_decided_in_this_method": false}, "notes_on_the_results": {"notes": ["Every transition is moved up by 0.88 eV, which makes the least direct gap 2.03 eV, as in HSE06. The band gap in HSE06 is 1.71 eV, and without phonons nothing is absorbed between the two.", "The transition across r²SCAN+rVV10's least direct gap is forbidden or nearly so: its Kane energy 2|p|²/m is under 0.01 eV. The first transition at that point whose mean Kane energy is 1 eV or more lies 3.03 eV higher.", "Some polarisation reaches 1 per μm at 2.05 eV, and at 2.24 eV all of them do, a spread of 0.19 eV. The first polarisation lies along a and the last along b, 90° apart.", "Up to 9 eV, the mean ε₂, smoothed by 0.1 eV, has 6 peaks, of which the lowest in energy and the most prominent are 1.6 at 2.5 eV, 5.8 at 4.3 eV, 6.1 at 5.0 eV and 6.4 at 8.3 eV.", "Light of 589 nm lies above the direct gap, so the index there is the real part of a complex one, which we haven't tested and which can change fast with the wavelength. The mean index rises by 0.0328 from 656 to 486 nm, for an Abbe number of 50.9, which doesn't count, since the crystal absorbs at or near those wavelengths.", "Sunlight (AM1.5G) offers 22.2 mA/cm² above the band gap of 1.71 eV, of which a film 500 nm thick on a mirror, with no reflection at its front, absorbs 12.6 by direct transitions. With only the radiative loss of a perfect absorber with that gap, a film's efficiency would be 16.2%. With so indirect a gap a real film also absorbs with a phonon's help, as silicon does, and could be far more efficient.", "The remaining notes are on the crystal's structure and ground state.", "The magnetic order is undecided, since the lowest states are too close to rank with confidence.", "The gap depends on the order: in r²SCAN+rVV10 and on the same k-points, another state, with a net moment of 3.0 μB per formula unit, has a gap that is 0.16 eV narrower."]}, "run_times": {"this_property": ["HSE06 single point with band energies, 2 runs (16 atoms, 18 k-points, bands at 9 k-points, spin-polarised): 19 to 29 min each on 16 vCPUs (Intel Xeon).", "PBEsol+U single point, 2 runs (16 atoms, 6 k-points, spin-polarised): 25 to 33 s each on 4 vCPUs (Intel Xeon).", "PBEsol+U search for the lowest filling of the orbitals (16 atoms, 6 k-points, spin-polarised, light settings): 4.6 min on 4 vCPUs (Intel Xeon).", "r²SCAN+rVV10 single point with independent-particle optics, 2 runs (16 atoms, 100 k-points, spin-polarised): 9.2 min (1 k-point for the optics, 49 empty bands) and 60 min (105 empty bands, k·p interpolation between the k-points) on 16 vCPUs.", "Together these used 32 vCPU-hours."]}}